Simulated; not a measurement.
{"formula": "Ba2In5P5", "space_group": "Pnma", "property": "point defect", "of": {"defect": "Ge on P's site", "site": ["P", "4c", 0.3025, 0.25, 0.1249]}, "method": {"name": "r²SCAN+rVV10 supercell at one k-point, searched from several starting structures in PBEsol, corrected for its size, and set against HSE06's band edges", "program": "VASP 6.6.1, with our DFT code for the band edges and the permittivity, and pydefect 0.10.1 for the correction", "known_error": "Twenty-four acceptors' levels were 0.26 eV from measured ones on average, and mostly too deep; formation energies were 0.5 eV off for Schottky and Frenkel pairs, nearly all in halides, and a like calculation of neutral oxygen vacancies was 0.8 eV off."}, "notes": ["Charges from +1 to −1 were calculated, in a supercell of 144 atoms whose images lie 12.5 Å apart. There, at one mean-value k-point, away from Γ, VASP relaxed ten defect structures with PBEsol, and then, with r²SCAN+rVV10, the best at each charge that the defect held. A relaxation stops, often at its first step in the second functional, once it is predicted to gain under 4 meV more in the first or 8 meV in the second, and that gain is counted. One that runs out of steps may have up to 50 meV left. The size correction (after Kumagai and Oba) uses a static permittivity of 18 to 22 by axis. Of three sites it is on the one that is lowest at a charge of −1, by 0.18 and 0.46 eV in PBEsol. Its other charges were started only there, and on another site its levels may differ. Of the five sites that P has, only three were calculated.", "Only the nearest neighbours are listed, so longer bonds may be left out."], "caution": "The crystal's structure or ground state is in some doubt; see the notes after the results.", "structure": {"cell": {"a": 17.316, "b": 4.17, "c": 17.519}, "sites": [["Ba", "4c", 0.0196, 0.25, 0.1216], ["Ba", "4c", 0.0415, 0.25, 0.63], ["In", "4c", 0.1576, 0.25, 0.3102], ["In", "4c", 0.1717, 0.25, 0.9412], ["In", "4c", 0.2897, 0.25, 0.6258], ["In", "4c", 0.3134, 0.25, 0.2767], ["In", "4c", 0.3298, 0.25, 0.9725], ["P", "4c", 0.084, 0.25, 0.4412], ["P", "4c", 0.1046, 0.25, 0.8088], ["P", "4c", 0.3025, 0.25, 0.1249], ["P", "4c", 0.3849, 0.25, 0.5116], ["P", "4c", 0.3917, 0.25, 0.7353]], "relaxed_in": "r²SCAN+rVV10", "starting_structure": "a measured one from the Crystallography Open Database"}, "values": {"host_band_gap_eV": 0.86, "stable_charges": [0, -1], "transition_levels": [{"charges": "0/-1", "above_valence_band_eV": 0.03, "below_conduction_band_eV": 0.83, "kind": "shallow acceptor"}], "formation_energy_with_fermi_level_at_valence_band_top_eV": {"0": 0.37, "-1": 0.4}, "formation_energy_with_fermi_level_in_mid_gap_eV": -0.03, "growth_for_these_energies": {"favours_the_defect": "most", "chemical_potentials_from_elements_at_0_K_eV": {"Ge": 0.0, "P": -0.69}, "in_equilibrium_with": ["elemental Ge", "solid BaIn₂P₂ from the Materials Project", "solid BaIn₄ from the Materials Project"]}}, "ground_state": {"method": "r²SCAN+rVV10", "program": "our DFT code", "energy_above_hull_meV_per_atom": 0, "magnetic_order": "none"}, "notes_on_the_results": {"notes": ["Aligned by the mean electrostatic potential, HSE06's valence-band top lies 0.15 eV below r²SCAN+rVV10's, and its conduction-band bottom 0.14 eV above r²SCAN+rVV10's, whose gap is 0.57 eV with the supercell's settings. Unless it is said below, a deep level stays put while those edges move, so its depth changes by that edge's shift.", "The level (0/−1) is shallow: no deeper state of its hole was found by a search that began in PBEsol, and a hydrogen-like model with a calculated band mass of 0.74 free-electron masses binds it by roughly 0.025 eV.", "At a charge of −1, it has 4 In at 2.63 to 2.69 Å, where P had 4 In at 2.63 to 2.71 Å.", "With the Fermi level less than 0.46 eV below the conduction-band bottom its energy is below zero, so it would form until it had pushed the Fermi level back.", "The remaining notes are on the crystal's structure and ground state.", "At its size, the gap in r²SCAN+rVV10 is typically 20 to 40% too narrow, by our tests, and can be under half the real one."]}, "run_times": {"this_property": ["Our DFT code, r²SCAN single point (48 atoms, 8 k-points): 37 s on 4 vCPUs (AMD EPYC).", "Our DFT code, r²SCAN single point (48 atoms, 40 k-points): 25 s on 16 vCPUs (AMD EPYC).", "Our DFT code, r²SCAN single point with band energies, 2 runs (48 atoms, 24 k-points): 30 s (bands at 5 k-points) and 77 s (bands at 68 k-points) on 16 vCPUs (AMD EPYC).", "Our DFT code, HSE06 single point with band energies (48 atoms, 5 k-points, bands at 1 k-point): 4.8 min on 32 vCPUs (AMD EPYC).", "Our DFT code, r²SCAN single point with band energies (48 atoms, 24 k-points, bands at 4 k-points): 43 s on 4 vCPUs (Intel Xeon 6975P-C).", "Our DFT code, r²SCAN DFPT Γ-point phonons, permittivity and Born charges with their ground state (48 atoms, 40 k-points, further k-points of its own for the field's response): 27 min on 16 vCPUs (AMD EPYC).", "pydefect, finite-size charge corrections, 9 runs: 2 to 4 s each on 4 vCPUs, summing to 24 s.", "Its runs, timed or not, include those on the perfect crystal, and any on an element, but not those behind its hull of competing phases."]}}